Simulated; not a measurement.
{"formula": "Pd4Cu5Au2", "space_group": "C2/m", "property": "Mössbauer parameters", "of": {"nucleus": "197Au"}, "method": {"name": "r²SCAN", "program": "dft", "known_error": "Those of linear gold(I) were 11 to 38% too small, and those of square-planar gold(III) up to 1.9 mm/s off, most of all where the measured one is near zero."}, "notes": ["Spin–orbit coupling is left out, which can move the gradients at and beside Au. In our tests it moved some heavy elements' by next to nothing, and Bi's in Bi₂Se₃ by over half."], "structure": {"cell": {"a": 13.482, "b": 3.877, "c": 6.165, "beta": 108.15}, "sites": [["Pd", "4i", 0.1776, 0, 0.9077], ["Pd", "4i", 0.3665, 0, 0.8234], ["Cu", "2a", 0, 0, 0], ["Cu", "4i", 0.273, 0, 0.3568], ["Cu", "4i", 0.4534, 0, 0.2737], ["Au", "4i", 0.0932, 0, 0.4496]], "relaxed_in": "r²SCAN", "starting_structure": "a calculated one from the Alexandria database"}, "values": {"sites": {"Au": {"isomer_shift_mm_per_s": null, "quadrupole_splitting_mm_per_s": -0.57, "Vzz_1e21_V_per_m2": -5.24, "asymmetry": 0.38, "Vzz_axis": "along c"}}}, "ground_state": {"method": "r²SCAN", "program": "dft", "energy_above_hull_meV_per_atom": 37, "magnetic_order": "none"}, "notes_on_the_results": {"notes": ["The parameters are for atoms at rest. Velocities are for the γ ray of 77.3 keV. The splitting has the sign of eQVzz, for the ground level's tabulated quadrupole moment Q of +547 mb (Stone, IAEA, INDC(NDS)-0833, 2021).", "At Au the isomer shift comes out as +1.90 mm/s.", "At Au, a coarser mesh of k-points changes the quadrupole splitting by 0.04 mm/s.", "By Löwdin's projections in the DFT code, Au's d orbitals hold 9.74 electrons, and dxy + dx²−y² − (dxz + dyz)/2 − dz² is +0.01, with z along the axis of Vzz. These counts move charge from anions to cations, so they compare only between sites with like neighbours, and to about 0.03 electron. A positive imbalance makes Vzz more positive, but uneven p orbitals, which aren't counted, often outweigh it.", "The isomer shift is against a source in Pt, from the density at the nucleus by a straight line that is fitted to the measured shifts of 12 sites. It misses those by nearly a fifth of their range, so the shift isn't given as a value."]}, "run_times": {"this_property": ["r²SCAN single point with electric field gradients (11 atoms, 1,280 k-points): 72 s on 16 vCPUs (Intel Xeon).", "r²SCAN single point with electric field gradients on a coarser k-mesh as a check (11 atoms, 640 k-points): 83 s on 4 vCPUs (Intel Xeon).", "r²SCAN single point (11 atoms, 640 k-points): 28 s on 16 vCPUs (AMD EPYC).", "Together these used 32 vCPU-minutes."]}}